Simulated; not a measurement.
{"material": "amorphous SiO₂/largely crystalline HfO₂ with an oxide layer of 75% Ti and 25% Bi", "family": "dipole layers between amorphous silica and largely crystalline hafnia", "design": {"dopant": "Ti", "codopant": "Bi", "share": 25}, "added_cations_1e14_per_cm2": {"Bi": 1.81, "Ti": 5.44}, "method": "Learned potentials made this structure. NEP89 quenched the two films, and PET-MAD relaxed them, and then, with every mass set to 25 u, melted the middle of the stack at 5000 K, held it at 3200 K for 4.5 ps, cooled it to 1400 K in 9 ps and then to 100 K, and relaxed it. r²SCAN at 500 eV (PAW, Γ point, dipole correction) then relaxed it for up to 12 steps, towards 0.12 eV/Å. Atoms tagged 0 stayed where the potentials put them, and those tagged 2 moved as one body. The undoped stacks' and crystalline oxides' values were calculated beforehand in the DFT code, with the same PAW files. A threshold shift is the vacuum step of a blank, which is the same stack with a layer of HfO₂, less this stack's.", "check_against_measurements": "This method missed its check: for six elements, differences between mean shifts were 0.32 V off, where 0.25 was allowed and predicting no change gives 0.44. That supports a large change's direction, and not its size. The other quantities are unchecked. No measured shift was compared for Bi. Measured with Ti alone, in other stacks: about +0.25 V for 1 nm of its oxide (Maeng et al., Applied Physics Letters 96, 082905, 2010).", "limits": "There is no silicon channel, gate metal or fixed charge, and the layer was put at the interface by hand. The potentials have no explicit long-range electrostatics. PET-MAD's energies favour large dipoles more than r²SCAN's do, so it probably exaggerates differences between layers. The slab's free faces can set its gap. The melt's height is fixed by an assumed volume for each oxide, which the added thickness mostly repeats.", "note": "This is one small glass. Its step scatters from glass to glass by 0.6 to 1.2 V, depending on the layer, so only the mean of many is a prediction. A state's shares are as the DFT code divides it among the atoms, and another division would give other shares.", "zero_of_the_shifts": "The blank only adds HfO₂ to HfO₂, which should shift nothing, yet its vacuum step lies 0.26 ± 0.05 V from that of the stack with no layer, for an unknown cause. So the zero of these shifts is unsure by about that much, and those from the blank were mostly more negative than the measured ones.", "threshold_shift_of_all_cells_V": {"mean": -0.28, "standard_error": 0.057, "cells": 126, "mean_from_the_stack_with_no_layer": -0.018}, "r2SCAN": {"vacuum_step_hafnia_less_silica_eV": -1.741, "slab_gap_eV": 2.968, "highest_filled_state_shares": {"Si": 0.0, "O": 0.94, "Hf": 0.05, "Bi": 0.01, "Ti": 0.0}, "lowest_empty_state_shares": {"Si": 0.0, "O": 0.22, "Hf": 0.02, "Bi": 0.0, "Ti": 0.76}, "threshold_shift_V": -0.401, "largest_force_left_eV_per_angstrom": 0.092, "dopants": {"Bi": {"effective_coordination_number": 3.21, "oxygen_bond_angstrom": 2.143, "share_of_its_oxygens_on_Si": 0.71, "share_of_its_oxygens_on_Hf": 0.29}, "Ti": {"effective_coordination_number": 4.31, "oxygen_bond_angstrom": 1.868, "share_of_its_oxygens_on_Si": 0.4, "share_of_its_oxygens_on_Hf": 0.4}}, "Si_O_Si_bridges": 41, "oxygens_on_one_Si": 14, "O_O_bonds": 0}, "structure_from_the_learned_potentials": {"cell_angstrom": [10.5, 10.5, 29.0], "elements": "Si Si O O O Si O Si Si O O Si O O Si O O O O O O Si O O Si Si Si Si O O O Si O O O O Si O Si O O O O O Si O O O Si O O Si O Si O O Si O O O Si O Si O O O O O Si O Si O Hf O Hf O O O O O O O O O Hf Hf Hf Hf O O O O O O O Hf Hf Hf O O O O O Hf Hf O O O O Hf O Hf O O O Hf O Hf Hf O Hf O O Hf O O O O Hf Hf Hf O Hf O O O O O Hf O Hf O O O O O Bi O O O O Ti Bi Ti O Ti O O O Ti O Ti O O O Ti O", "tags": "11010011101110000100101101000010011000100000001101111100010111110011101111111111112121212122211211222122222122221212212212121221212111212111122211111111111111111111111", "positions_angstrom": [[7.454, 3.391, 10.28], [5.74, 7.543, 9.421], [6.332, 1.3, 5.112], [5.228, 3.417, 13.117], [5.314, 8.679, 8.32], [4.929, 1.329, 5.966], [3.873, 1.534, 11.849], [7.866, 0.923, 11.749], [10.272, 1.927, 12.871], [9.841, 3.925, 6.839], [5.826, 3.076, 10.527], [3.112, 8.651, 15.253], [2.068, 3.48, 11.152], [1.359, 10.039, 5.359], [8.41, 9.022, 7.306], [3.289, 8.158, 5.539], [5.456, 6.79, 6.335], [8.065, 1.889, 10.467], [3.045, 9.826, 7.552], [9.927, 9.384, 6.877], [4.558, 6.586, 9.936], [8.284, 3.799, 7.301], [2.167, 1.259, 9.845], [8.785, 1.367, 13.021], [10.483, 0.13, 6.004], [1.475, 9.842, 13.074], [7.74, 1.018, 5.887], [6.879, 6.454, 7.03], [4.402, 2.863, 6.046], [0.426, 1.409, 6.874], [0.033, 1.969, 11.276], [3.821, 6.833, 6.318], [3.861, 0.31, 5.276], [7.748, 3.984, 14.562], [8.705, 4.636, 16.954], [8.003, 7.577, 6.701], [0.567, 2.962, 7.266], [3.082, 6.84, 7.797], [1.174, 2.454, 10.255], [7.867, 2.301, 6.873], [8.279, 9.181, 8.898], [9.19, 0.723, 5.133], [6.716, 6.516, 8.649], [3.444, 5.372, 5.692], [4.472, 10.071, 8.325], [1.948, 3.514, 6.691], [9.298, 6.768, 15.433], [4.276, 10.326, 9.908], [2.856, 9.693, 5.922], [6.771, 6.095, 16.048], [6.343, 1.107, 12.25], [3.464, 5.835, 9.005], [6.499, 8.254, 10.639], [8.306, 6.17, 16.592], [8.104, 3.951, 8.893], [0.556, 2.949, 8.884], [3.469, 4.04, 6.641], [0.209, 3.195, 13.743], [7.447, 10.14, 6.668], [8.379, 7.112, 17.942], [5.328, 2.334, 11.91], [2.185, 9.889, 11.609], [1.693, 5.056, 11.414], [7.819, 4.419, 11.456], [3.98, 4.497, 8.146], [5.157, 0.792, 7.5], [2.253, 5.715, 10.045], [8.314, 9.928, 11.407], [3.141, 0.465, 10.842], [7.414, 4.981, 6.605], [8.075, 8.663, 10.432], [8.985, 7.42, 10.827], [7.693, 6.475, 19.815], [6.444, 6.308, 13.571], [7.674, 1.31, 19.741], [6.482, 8.607, 16.649], [2.156, 7.326, 15.248], [2.852, 1.702, 15.64], [9.506, 9.391, 16.265], [9.434, 0.14, 19.892], [6.197, 7.966, 20.147], [9.529, 2.597, 20.267], [2.492, 9.57, 23.879], [7.708, 10.252, 18.036], [2.489, 2.886, 22.354], [2.271, 3.878, 17.877], [5.989, 8.135, 22.359], [9.608, 9.228, 18.437], [4.24, 6.732, 21.873], [7.965, 2.581, 18.142], [9.491, 9.567, 23.884], [7.739, 9.254, 22.067], [2.489, 1.51, 23.826], [9.504, 7.902, 20.151], [2.458, 2.638, 20.212], [4.242, 0.221, 23.451], [2.412, 9.108, 18.51], [9.597, 3.792, 18.648], [2.49, 6.761, 23.829], [0.74, 9.254, 22.063], [0.743, 6.733, 21.872], [6.027, 0.132, 20.016], [0.74, 4.004, 22.061], [5.99, 2.887, 22.354], [7.741, 0.22, 23.452], [2.488, 4.319, 23.88], [7.738, 6.734, 21.873], [3.009, 5.306, 19.065], [4.239, 1.483, 21.87], [7.74, 5.47, 23.452], [0.742, 1.482, 21.868], [9.49, 2.886, 22.353], [0.645, 5.114, 18.297], [5.991, 4.315, 23.883], [5.996, 2.612, 20.254], [4.24, 5.47, 23.454], [7.741, 1.482, 21.869], [5.868, 9.257, 18.523], [0.741, 5.47, 23.451], [9.49, 6.757, 23.826], [0.838, 1.235, 19.765], [4.24, 4.004, 22.066], [2.4, 7.725, 20.217], [9.49, 8.136, 22.358], [0.704, 2.58, 18.188], [4.243, 9.257, 22.062], [9.49, 1.506, 23.822], [9.318, 5.297, 19.976], [2.491, 8.137, 22.356], [4.298, 1.546, 19.759], [0.741, 0.221, 23.45], [4.245, 7.997, 18.432], [4.369, 6.502, 19.76], [0.754, 10.36, 18.236], [5.989, 9.564, 23.888], [7.724, 8.866, 14.436], [9.491, 4.317, 23.881], [2.644, 0.109, 19.862], [4.581, 1.569, 16.458], [4.599, 0.288, 18.045], [0.653, 6.564, 19.712], [5.991, 1.504, 23.821], [7.741, 4.004, 22.064], [5.987, 6.756, 23.829], [2.919, 9.418, 16.615], [0.938, 0.86, 13.401], [2.349, 2.81, 13.98], [0.122, 5.211, 11.391], [5.868, 3.104, 16.012], [8.294, 1.377, 15.78], [0.251, 8.835, 13.408], [6.271, 7.596, 14.972], [8.933, 5.926, 12.317], [2.728, 5.7, 14.708], [5.878, 0.36, 15.526], [6.072, 4.643, 14.301], [6.057, 5.487, 19.437], [2.341, 5.423, 12.883], [4.59, 8.136, 14.819], [7.467, 10.219, 15.976], [2.077, 4.38, 15.848], [7.685, 3.011, 16.161], [0.751, 7.886, 18.23], [4.401, 5.332, 14.98], [2.709, 9.638, 14.054], [9.521, 8.455, 14.784], [3.952, 2.74, 18.054]]}, "structure_after_r2SCAN": {"cell_angstrom": [10.5, 10.5, 29.0], "elements": "Si Si O O O Si O Si Si O O Si O O Si O O O O O O Si O O Si Si Si Si O O O Si O O O O Si O Si O O O O O Si O O O Si O O Si O Si O O Si O O O Si O Si O O O O O Si O Si O Hf O Hf O O O O O O O O O Hf Hf Hf Hf O O O O O O O Hf Hf Hf O O O O O Hf Hf O O O O Hf O Hf O O O Hf O Hf Hf O Hf O O Hf O O O O Hf Hf Hf O Hf O O O O O Hf O Hf O O O O O Bi O O O O Ti Bi Ti O Ti O O O Ti O Ti O O O Ti O", "tags": "11010011101110000100101101000010011000100000001101111100010111110011101111111111112121212122211211222122222122221212212212121221212111212111122211111111111111111111111", "positions_angstrom": [[7.543, 3.413, 10.309], [5.755, 7.553, 9.424], [6.332, 1.3, 5.112], [5.414, 3.388, 13.124], [5.314, 8.679, 8.32], [4.929, 1.329, 5.966], [3.998, 1.548, 11.849], [8.019, 0.918, 11.767], [10.471, 1.824, 12.908], [9.841, 3.925, 6.839], [5.931, 3.035, 10.521], [3.489, 8.649, 15.156], [2.184, 3.479, 11.092], [1.359, 10.039, 5.359], [8.41, 9.022, 7.306], [3.289, 8.158, 5.539], [5.456, 6.79, 6.335], [8.242, 1.956, 10.547], [3.045, 9.826, 7.552], [9.927, 9.384, 6.877], [4.57, 6.597, 9.938], [8.284, 3.799, 7.301], [2.317, 1.311, 9.769], [8.972, 1.283, 13.041], [10.483, 0.13, 6.004], [1.721, 9.788, 13.024], [7.74, 1.018, 5.887], [6.879, 6.454, 7.03], [4.402, 2.863, 6.046], [0.426, 1.409, 6.874], [0.246, 1.863, 11.312], [3.821, 6.833, 6.318], [3.861, 0.31, 5.276], [8.056, 4.007, 14.498], [9.083, 4.656, 16.905], [8.003, 7.577, 6.701], [0.567, 2.962, 7.266], [3.082, 6.84, 7.797], [1.269, 2.448, 10.217], [7.867, 2.301, 6.873], [8.279, 9.181, 8.898], [9.19, 0.723, 5.133], [6.716, 6.516, 8.649], [3.444, 5.372, 5.692], [4.472, 10.071, 8.325], [1.948, 3.514, 6.691], [9.634, 6.737, 15.353], [4.395, 10.358, 9.904], [2.856, 9.693, 5.922], [7.113, 6.116, 16.02], [6.489, 1.094, 12.264], [3.48, 5.844, 9.0], [6.54, 8.242, 10.643], [8.654, 6.176, 16.539], [8.104, 3.951, 8.893], [0.556, 2.949, 8.884], [3.469, 4.04, 6.641], [0.414, 3.087, 13.789], [7.447, 10.14, 6.668], [8.79, 7.136, 17.869], [5.468, 2.308, 11.911], [2.319, 9.921, 11.533], [1.77, 5.028, 11.396], [7.843, 4.484, 11.466], [3.98, 4.497, 8.146], [5.157, 0.792, 7.5], [2.262, 5.743, 10.035], [8.401, 9.917, 11.382], [3.259, 0.521, 10.8], [7.414, 4.981, 6.605], [8.114, 8.652, 10.422], [9.046, 7.411, 10.778], [8.156, 6.47, 19.746], [6.757, 6.292, 13.539], [8.137, 1.302, 19.659], [6.904, 8.636, 16.569], [2.541, 7.319, 15.22], [3.219, 1.653, 15.56], [9.923, 9.387, 16.175], [9.899, 0.134, 19.812], [6.661, 7.964, 20.078], [10.009, 2.599, 20.182], [2.975, 9.562, 23.797], [8.162, 10.254, 17.964], [2.973, 2.878, 22.271], [2.72, 3.855, 17.847], [6.473, 8.127, 22.277], [10.065, 9.231, 18.35], [4.723, 6.724, 21.791], [8.405, 2.587, 18.083], [9.975, 9.558, 23.801], [8.223, 9.246, 21.984], [2.973, 1.502, 23.744], [9.976, 7.905, 20.066], [2.922, 2.655, 20.11], [4.725, 0.213, 23.368], [2.878, 9.108, 18.427], [10.046, 3.786, 18.559], [2.974, 6.752, 23.746], [1.224, 9.245, 21.981], [1.226, 6.724, 21.79], [6.489, 0.129, 19.95], [1.223, 3.995, 21.978], [6.474, 2.879, 22.271], [8.225, 0.211, 23.37], [2.971, 4.31, 23.798], [8.222, 6.726, 21.79], [3.512, 5.308, 18.964], [4.722, 1.474, 21.787], [8.224, 5.462, 23.37], [1.226, 1.474, 21.785], [9.974, 2.878, 22.271], [1.116, 5.1, 18.254], [6.475, 4.307, 23.8], [6.464, 2.608, 20.166], [4.723, 5.462, 23.372], [8.225, 1.474, 21.786], [6.33, 9.258, 18.457], [1.224, 5.461, 23.369], [9.974, 6.749, 23.744], [1.294, 1.231, 19.676], [4.724, 3.996, 21.983], [2.872, 7.725, 20.13], [9.974, 8.128, 22.275], [1.146, 2.563, 18.101], [4.727, 9.248, 21.98], [9.974, 1.498, 23.74], [9.769, 5.294, 19.884], [2.975, 8.128, 22.274], [4.772, 1.542, 19.666], [1.225, 0.213, 23.367], [4.709, 8.002, 18.344], [4.842, 6.512, 19.677], [1.213, 10.348, 18.162], [6.473, 9.556, 23.805], [8.098, 8.868, 14.355], [9.974, 4.308, 23.798], [3.115, 0.113, 19.771], [4.951, 1.53, 16.355], [5.066, 0.273, 17.958], [1.112, 6.573, 19.629], [6.475, 1.496, 23.738], [8.224, 3.996, 21.981], [6.471, 6.747, 23.746], [3.361, 9.441, 16.516], [1.117, 0.746, 13.464], [2.555, 2.77, 13.958], [0.192, 5.09, 11.406], [6.222, 3.112, 15.957], [8.683, 1.417, 15.745], [0.56, 8.698, 13.309], [6.644, 7.613, 14.913], [9.046, 5.954, 12.284], [2.998, 5.672, 14.646], [6.297, 0.372, 15.42], [6.35, 4.616, 14.237], [6.525, 5.489, 19.373], [2.464, 5.398, 12.851], [4.977, 8.183, 14.718], [7.876, 10.237, 15.891], [2.423, 4.327, 15.8], [8.042, 3.043, 16.1], [1.216, 7.878, 18.14], [4.691, 5.374, 14.888], [3.005, 9.578, 13.94], [9.871, 8.417, 14.715], [4.389, 2.706, 17.952]]}, "run_times": ["melt and quench of 2 cells with the learned potential PET-MAD, 64 runs (167 atoms): 2,158 to 6,281 s each on 4 vCPUs (AMD EPYC, Intel Xeon).", "r²SCAN relaxation, 128 runs (167 atoms): 103 to 1,185 s each on 16 vCPUs (AMD EPYC, Intel Xeon).", "HSE06 single point, 4 runs (167 atoms): 488 to 725 s each on 16 vCPUs (AMD EPYC, Intel Xeon)."]}